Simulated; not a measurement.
{"formula": "VO2F", "space_group": "P1", "property": "band gap", "method": {"name": "HSE06, without phonons or spin–orbit coupling, but for the values that name the coupling", "program": "dft", "known_error": "In our tests on 25 oxides of early transition metals to which it gave 2 to 4 eV, HSE06 missed the measured gap, mostly an edge of absorption, by 0.4 eV on average, and was usually too wide."}, "notes": ["Coordinates of k are in the reciprocal axes of the conventional cell."], "values": {"band_gap_eV": 2.96, "gap_type": "indirect", "valence_top_at": "zone-boundary point k = (0, 0.5, 0)", "conduction_bottom_at": "zone-boundary point k = (0.5, 0, 0)", "least_direct_gap_eV": 3.0, "least_direct_gap_at": "zone-boundary point k = (0, 0, 0.5)", "band_gap_with_spin_orbit_eV": 2.96}, "structure": {"cell": {"a": 5.109, "b": 5.138, "c": 12.784, "alpha": 89.08, "beta": 90.17, "gamma": 60.06}, "sites": [["V", "1a", 0, 0, 0], ["V", "1a", 0.0139, 0.9757, 0.4928], ["V", "1a", 0.2408, 0.3665, 0.3301], ["V", "1a", 0.3263, 0.3626, 0.8288], ["V", "1a", 0.59, 0.7392, 0.1668], ["V", "1a", 0.6797, 0.6511, 0.6609], ["O", "1a", 0.0489, 0.2626, 0.4126], ["O", "1a", 0.1884, 0.0879, 0.9203], ["O", "1a", 0.2013, 0.6835, 0.4144], ["O", "1a", 0.2669, 0.9242, 0.5811], ["O", "1a", 0.2635, 0.7658, 0.0876], ["O", "1a", 0.3691, 0.5838, 0.7471], ["O", "1a", 0.3927, 0.0049, 0.2524], ["O", "1a", 0.6103, 0.2472, 0.9108], ["O", "1a", 0.6917, 0.908, 0.0812], ["O", "1a", 0.8501, 0.7728, 0.5813], ["O", "1a", 0.9393, 0.44, 0.7474], ["O", "1a", 0.9685, 0.5691, 0.2439], ["F", "1a", 0.0308, 0.6708, 0.915], ["F", "1a", 0.5148, 0.011, 0.747], ["F", "1a", 0.5393, 0.4267, 0.2514], ["F", "1a", 0.6214, 0.1109, 0.4163], ["F", "1a", 0.6938, 0.353, 0.5798], ["F", "1a", 0.8473, 0.3331, 0.0808]], "relaxed_in": "r²SCAN", "starting_structure": "a calculated one from the Materials Project"}, "ground_state": {"method": "r²SCAN", "program": "dft", "energy_above_hull_meV_per_atom": 30, "band_gap_eV": 1.86, "magnetic_order": "none"}, "notes_on_the_results": {"notes": ["Spin–orbit coupling doesn't change the gap in r²SCAN on this structure, and so is taken not to change HSE06's.", "The remaining notes are on the crystal's structure and ground state.", "Another structure of this formula, one from the Materials Project in space group Cc, lies 26 meV per atom below the crystal."]}, "run_times": {"this_property": ["HSE06 single point with band energies (24 atoms, 50 k-points, bands at 7 k-points): 2.5 min on 16 vCPUs (Intel Xeon).", "r²SCAN+SOC single point with band energies (24 atoms, 40 k-points, with a search for the band edges over many further k-points): 1.8 min on 16 vCPUs (Intel Xeon).", "Together these used 70 vCPU-minutes.", "Of these, the runs added for a study of the band edges with spin–orbit coupling (methods run: r²SCAN+SOC) used 29 vCPU-minutes.", "A calculation may also rest on runs that weren't added for it."]}}